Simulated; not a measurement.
{"series": "Core levels after adsorption of HfCp2Me2 on hydroxylated amorphous oxides", "what_changes": "the oxide", "about": "These values are gathered from the members' own records, and the series may have further members that aren't given here. A pair of members is compared in the methods that have both. The methods disagree on it if two put it in opposite orders, each by more than any stated margin, and it's otherwise too close to tell if one is within that margin. Signs are counted likewise. A percentage is null where the mean size is within the margin. Agreement between methods doesn't show that they're right.", "quantities": [{"quantity": "Hf 4f7/2 binding energy from the clean face's vacuum level, in eV", "methods_and_checks": ["Plane-wave PAW DFT in VASP 6.6.1, as the difference of total energies with and without a core hole, corrected on a surface for the hole's periodic images. Each functional takes the same structure, which r²SCAN+rVV10 in our DFT code relaxed, mostly from a learned potential's proposal. Each element's binding energies are tied to one measured line, so the functionals' agreement on their size shows little, and it's their changes between members that test them. The runs have a frozen core, and on our test molecules r²SCAN's 2p shifts of Al, Si, P and S were on average 6 to 7% larger than all-electron PySCF's, by up to 0.6 eV, and some metals' were off by as large a share or more. A small shift whose initial- and final-state parts nearly cancel can be off by a larger one. A member with unlike atoms of an element gives the sort that its note names. Unless the quantity names an element, that atom can be of another element from one member to the next, as the one that binds comes first. Outside metals each face has its own zero, its vacuum level, so a change of binding energy between faces includes that of their potentials, and spectra wouldn't show it as it stands. Members can differ in their site and coverage, and their own records have the known errors."], "members": [{"member": "amorphous Al₂O₃ with 7.2 OH per nm²", "note": "4f7/2 of Hf in HfCp2Me2 (which has no bond to the surface), bonded to 12 C; its sort is unchecked against measurements", "r²SCAN": 20.33, "HSE06": 20.14, "PBEsol": 20.09}, {"member": "amorphous SiO₂ with 4.1 OH per nm²", "note": "4f7/2 of Hf in HfCp2Me2 (which has no bond to the surface), bonded to 12 C; its sort is unchecked against measurements", "r²SCAN": 20.79, "HSE06": 20.6, "PBEsol": 20.57}], "agreement": {"margin": 0.1, "all methods": {"on_each_member's_sign": {"agree": 2, "disagree": 0}, "on_each_pair's_order": {"agree": 1, "disagree": 0}}, "HSE06 against r²SCAN": {"on_each_member's_sign": {"agree": 2, "disagree": 0}, "on_each_pair's_order": {"agree": 1, "disagree": 0}, "mean_difference": -0.19, "mean_absolute_difference_as_percent_of_the_mean_size": 0.9, "mean_absolute_difference_in_changes_between_members_as_percent_of_their_mean_size": 0.0}, "PBEsol against r²SCAN": {"on_each_member's_sign": {"agree": 2, "disagree": 0}, "on_each_pair's_order": {"agree": 1, "disagree": 0}, "mean_difference": -0.23, "mean_absolute_difference_as_percent_of_the_mean_size": 1.1, "mean_absolute_difference_in_changes_between_members_as_percent_of_their_mean_size": 4.3}}}, {"quantity": "shift from free HfCp2Me2's Hf bonded to 12 C, in eV", "methods_and_checks": ["Plane-wave PAW DFT in VASP 6.6.1, as the difference of total energies with and without a core hole, corrected on a surface for the hole's periodic images. Each functional takes the same structure, which r²SCAN+rVV10 in our DFT code relaxed, mostly from a learned potential's proposal. Each element's binding energies are tied to one measured line, so the functionals' agreement on their size shows little, and it's their changes between members that test them. The runs have a frozen core, and on our test molecules r²SCAN's 2p shifts of Al, Si, P and S were on average 6 to 7% larger than all-electron PySCF's, by up to 0.6 eV, and some metals' were off by as large a share or more. A small shift whose initial- and final-state parts nearly cancel can be off by a larger one. A member with unlike atoms of an element gives the sort that its note names. Unless the quantity names an element, that atom can be of another element from one member to the next, as the one that binds comes first. Outside metals each face has its own zero, its vacuum level, so a change of binding energy between faces includes that of their potentials, and spectra wouldn't show it as it stands. Members can differ in their site and coverage, and their own records have the known errors."], "members": [{"member": "amorphous Al₂O₃ with 7.2 OH per nm²", "note": "4f7/2 of Hf in HfCp2Me2 (which has no bond to the surface), bonded to 12 C; counted from free HfCp2Me2's Hf bonded to 12 C; its sort is unchecked against measurements", "r²SCAN": -0.64, "HSE06": -0.64, "PBEsol": -0.7}, {"member": "amorphous SiO₂ with 4.1 OH per nm²", "note": "4f7/2 of Hf in HfCp2Me2 (which has no bond to the surface), bonded to 12 C; counted from free HfCp2Me2's Hf bonded to 12 C; its sort is unchecked against measurements", "r²SCAN": -0.17, "HSE06": -0.18, "PBEsol": -0.23}], "agreement": {"margin": 0.1, "all methods": {"on_each_member's_sign": {"agree": 2, "disagree": 0}, "on_each_pair's_order": {"agree": 1, "disagree": 0}}, "HSE06 against r²SCAN": {"on_each_member's_sign": {"agree": 2, "disagree": 0}, "on_each_pair's_order": {"agree": 1, "disagree": 0}, "mean_difference": -0.005, "mean_absolute_difference_as_percent_of_the_mean_size": 1.2, "mean_absolute_difference_in_changes_between_members_as_percent_of_their_mean_size": 2.1}, "PBEsol against r²SCAN": {"on_each_member's_sign": {"agree": 2, "disagree": 0}, "on_each_pair's_order": {"agree": 1, "disagree": 0}, "mean_difference": -0.06, "mean_absolute_difference_as_percent_of_the_mean_size": 14.8, "mean_absolute_difference_in_changes_between_members_as_percent_of_their_mean_size": 0.0}}}, {"quantity": "C 1s binding energy from the clean face's vacuum level, in eV", "methods_and_checks": ["Plane-wave PAW DFT in VASP 6.6.1, as the difference of total energies with and without a core hole, corrected on a surface for the hole's periodic images. Each functional takes the same structure, which r²SCAN+rVV10 in our DFT code relaxed, mostly from a learned potential's proposal. Each element's binding energies are tied to one measured line, so the functionals' agreement on their size shows little, and it's their changes between members that test them. The runs have a frozen core, and on our test molecules r²SCAN's 2p shifts of Al, Si, P and S were on average 6 to 7% larger than all-electron PySCF's, by up to 0.6 eV, and some metals' were off by as large a share or more. A small shift whose initial- and final-state parts nearly cancel can be off by a larger one. A member with unlike atoms of an element gives the sort that its note names. Unless the quantity names an element, that atom can be of another element from one member to the next, as the one that binds comes first. Outside metals each face has its own zero, its vacuum level, so a change of binding energy between faces includes that of their potentials, and spectra wouldn't show it as it stands. Members can differ in their site and coverage, and their own records have the known errors."], "members": [{"member": "amorphous Al₂O₃ with 7.2 OH per nm²", "note": "1s of C in HfCp2Me2 (which has no bond to the surface), bonded to H, 2 C and Hf; its sort is unchecked against measurements", "r²SCAN": 289.29, "HSE06": 289.35, "PBEsol": 289.31}, {"member": "amorphous SiO₂ with 4.1 OH per nm²", "note": "1s of C in HfCp2Me2 (which has no bond to the surface), bonded to 3 H and Hf; the mean of 1 at 287.95 and 1 at 288.59 in r²SCAN; its sort is unchecked against measurements", "r²SCAN": 288.27, "HSE06": 288.29, "PBEsol": 288.35}]}, {"quantity": "shift from free HfCp2Me2's C bonded to H, 2 C and Hf, in eV", "methods_and_checks": ["Plane-wave PAW DFT in VASP 6.6.1, as the difference of total energies with and without a core hole, corrected on a surface for the hole's periodic images. Each functional takes the same structure, which r²SCAN+rVV10 in our DFT code relaxed, mostly from a learned potential's proposal. Each element's binding energies are tied to one measured line, so the functionals' agreement on their size shows little, and it's their changes between members that test them. The runs have a frozen core, and on our test molecules r²SCAN's 2p shifts of Al, Si, P and S were on average 6 to 7% larger than all-electron PySCF's, by up to 0.6 eV, and some metals' were off by as large a share or more. A small shift whose initial- and final-state parts nearly cancel can be off by a larger one. A member with unlike atoms of an element gives the sort that its note names. Unless the quantity names an element, that atom can be of another element from one member to the next, as the one that binds comes first. Outside metals each face has its own zero, its vacuum level, so a change of binding energy between faces includes that of their potentials, and spectra wouldn't show it as it stands. Members can differ in their site and coverage, and their own records have the known errors."], "members": [{"member": "amorphous Al₂O₃ with 7.2 OH per nm²", "note": "1s of C in HfCp2Me2 (which has no bond to the surface), bonded to H, 2 C and Hf; counted from free HfCp2Me2's C bonded to H, 2 C and Hf; its sort is unchecked against measurements", "r²SCAN": -0.86, "HSE06": -0.87, "PBEsol": -0.92}, {"member": "amorphous SiO₂ with 4.1 OH per nm²", "note": "1s of C in HfCp2Me2 (which has no bond to the surface), bonded to H, 2 C and Hf; counted from free HfCp2Me2's C bonded to H, 2 C and Hf; its sort is unchecked against measurements", "r²SCAN": -0.35, "HSE06": -0.36, "PBEsol": -0.4}], "agreement": {"margin": 0.1, "all methods": {"on_each_member's_sign": {"agree": 2, "disagree": 0}, "on_each_pair's_order": {"agree": 1, "disagree": 0}}, "HSE06 against r²SCAN": {"on_each_member's_sign": {"agree": 2, "disagree": 0}, "on_each_pair's_order": {"agree": 1, "disagree": 0}, "mean_difference": -0.01, "mean_absolute_difference_as_percent_of_the_mean_size": 1.7, "mean_absolute_difference_in_changes_between_members_as_percent_of_their_mean_size": 0.0}, "PBEsol against r²SCAN": {"on_each_member's_sign": {"agree": 2, "disagree": 0}, "on_each_pair's_order": {"agree": 1, "disagree": 0}, "mean_difference": -0.055, "mean_absolute_difference_as_percent_of_the_mean_size": 9.1, "mean_absolute_difference_in_changes_between_members_as_percent_of_their_mean_size": 2.0}}}, {"quantity": "shift from free HfCp2Me2's C bonded to 3 H and Hf, in eV", "methods_and_checks": ["Plane-wave PAW DFT in VASP 6.6.1, as the difference of total energies with and without a core hole, corrected on a surface for the hole's periodic images. Each functional takes the same structure, which r²SCAN+rVV10 in our DFT code relaxed, mostly from a learned potential's proposal. Each element's binding energies are tied to one measured line, so the functionals' agreement on their size shows little, and it's their changes between members that test them. The runs have a frozen core, and on our test molecules r²SCAN's 2p shifts of Al, Si, P and S were on average 6 to 7% larger than all-electron PySCF's, by up to 0.6 eV, and some metals' were off by as large a share or more. A small shift whose initial- and final-state parts nearly cancel can be off by a larger one. A member with unlike atoms of an element gives the sort that its note names. Unless the quantity names an element, that atom can be of another element from one member to the next, as the one that binds comes first. Outside metals each face has its own zero, its vacuum level, so a change of binding energy between faces includes that of their potentials, and spectra wouldn't show it as it stands. Members can differ in their site and coverage, and their own records have the known errors."], "members": [{"member": "amorphous Al₂O₃ with 7.2 OH per nm²", "note": "1s of C in HfCp2Me2 (which has no bond to the surface), bonded to 3 H and Hf; counted from free HfCp2Me2's C bonded to 3 H and Hf; its sort is unchecked against measurements", "r²SCAN": -0.61, "HSE06": -0.62, "PBEsol": -0.67}, {"member": "amorphous SiO₂ with 4.1 OH per nm²", "note": "1s of C in HfCp2Me2 (which has no bond to the surface), bonded to 3 H and Hf; the mean of 1 at -0.47 and 1 at 0.17 in r²SCAN; counted from free HfCp2Me2's C bonded to 3 H and Hf; its sort is unchecked against measurements", "r²SCAN": -0.15, "HSE06": -0.16, "PBEsol": -0.21}], "agreement": {"margin": 0.1, "all methods": {"on_each_member's_sign": {"agree": 2, "disagree": 0}, "on_each_pair's_order": {"agree": 1, "disagree": 0}}, "HSE06 against r²SCAN": {"on_each_member's_sign": {"agree": 2, "disagree": 0}, "on_each_pair's_order": {"agree": 1, "disagree": 0}, "mean_difference": -0.01, "mean_absolute_difference_as_percent_of_the_mean_size": 2.6, "mean_absolute_difference_in_changes_between_members_as_percent_of_their_mean_size": 0.0}, "PBEsol against r²SCAN": {"on_each_member's_sign": {"agree": 2, "disagree": 0}, "on_each_pair's_order": {"agree": 1, "disagree": 0}, "mean_difference": -0.06, "mean_absolute_difference_as_percent_of_the_mean_size": 15.8, "mean_absolute_difference_in_changes_between_members_as_percent_of_their_mean_size": 0.0}}}]}